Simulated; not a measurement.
{"step": "SiH2* → SiH* + H*", "face": "Ti₅Si₃(0001)", "about": "Part of a network of reactions for the thermal atomic layer deposition of Ti5Si3 on itself. The slab was cut from the crystal at rev-vdW-DF2's lattice (a = 7.444, c = 5.105 Å), and is 7.7 Å thick, with its lowest 53% of atoms held and Si and Ti outermost. In rev-vdW-DF2 it had the lowest surface energy of 13 endings of 3 low-index faces that aren't polar, each in its smallest cell, at chemical potentials midway between those of the film's equilibria with its two neighbouring solids. It's a magnet in rev-vdW-DF2, with up to 0.3 μB on an atom, and the learned potentials that proposed its structures take no spin. In rev-vdW-DF2's tests of this slab with Cl, CO and an adatom, a finer k-mesh than the energies' moved an energy of adsorption by up to 0.005 eV (0.2%), and more held layers by 0.08 eV (3.8%), where the percentages are of those energies' mean size. The moments lie in the slab's held underside, and the calculated crystal has none. They vary by a few μB a cell with the method and the k-mesh, at little cost in energy. r²SCAN+rVV10 would make the clean slab a stronger magnet, and 10 meV an atom lower than without spin, but that state isn't used.", "method": "Plane-wave PAW DFT in our DFT code. rev-vdW-DF2 made the structures and vibrations, from starts that learned potentials proposed, and r²SCAN+rVV10, optB88-vdW and RPBE are single points on those structures. optB88-vdW is close kin to rev-vdW-DF2, so their agreement shows little, and RPBE has no dispersion, so it binds large fragments too weakly. A star marks what is adsorbed. Each fragment is alone in its cell on a clean face, where a film that grows is crowded and rough. Energies are electronic, with no zero-point energy unless they say so. The slab is Ti54Si36, with its lowest 48 atoms held, in a cell of 1.44 nm² by 25 Å, with a dipole correction. Its k-mesh is 2×2 shifted for structures and 3×3 shifted for energies, which are extrapolated from a Gaussian smearing of 0.2 eV. Each energy had a search for lower electronic states. rev-vdW-DF2's also tested for a magnet, and the other methods have spin only where it found one. Wavenumbers are with the slab held still, so by the reduced mass the stretch of a bond to one of its atoms is too low, by up to about half where that atom is much the lighter. Reactants and products are each at their lowest found, and apart, from runs that aren't among those timed here. Atoms count as bonded within 1.22 times the sum of their covalent radii plus 0.1 Å, and hollows of different stacking aren't told apart.", "search": "The learned potential PET-MAD began 18 scans and 40 guesses with the bonds half made, and refined the lowest, which it also tried at 24 other places. Another learned potential climbed from 32 copies of the lowest tops. DFT tried 2 of the lowest paths, and a lower one may exist. Moves between sites and conformers are taken to be faster than the step. One calculator jumped between all these structures, which is the likely cause of any warning on its trajectory's energy.", "known_errors": ["Against 15 barriers of small molecules on Ru, Rh, Ir and NiAl, derived from measurements (three are those of functionals that match molecular beams, one of them RPBE), the mean absolute error was 0.41 eV (46% of the mean size) in rev-vdW-DF2, 0.50 (55%) in r²SCAN+rVV10, 0.35 (39%) in optB88-vdW and 0.16 (18%) in RPBE. On average rev-vdW-DF2 put the 7 from the gas 0.56 eV (77%) too low, the 5 splittings on the surface 0.29 eV (31%) too low and the 3 recombinations 0.28 eV (22%) too high. In rev-vdW-DF2, 29 differences between them of over 0.2 eV (0.87 on average) were 58% off, and 86% had the right sign. So rev-vdW-DF2 missed our pass mark (0.2 eV and 25%, with differences under 50% off and 85% right in sign). RPBE met it. Trends between faces are barely tested. No measured case had a halogen, a precursor or a large ligand, or was on Mo or a silicide.", "A random 162 steps were searched again on PET-MAD alone, about three times as hard and from another seed. In rev-vdW-DF2 its top was over 0.1 eV lower (about 14% of a typical barrier) in 24, and that much higher in 11. Only 10 of the lower ones were converged saddles that lead to the products, and those were at most 0.5 eV lower.", "As a test of the program alone, VASP made r²SCAN+rVV10 single points on the same structures for 1099 steps of smaller fragments without spin. Its barriers differed from our DFT code's by a mean 0.004 eV (0.6% of their mean size), and by at most 0.03."], "outcome": "The top is a saddle that was converged on DFT's forces, with a negative curvature along its mode. DFT relaxations from its two sides gave the structures before and after it. Those could stop at 0.05 eV/Å, so either may be a shelf and no true minimum.", "top_above_the_reactants_eV": {"rev-vdW-DF2": 0.38, "r²SCAN+rVV10": 0.35, "optB88-vdW": 0.41, "RPBE": 0.33, "range": "0.08 eV, 22% of their mean size (0.06 eV without RPBE)"}, "reaction_energy_eV": {"rev-vdW-DF2": -0.86, "r²SCAN+rVV10": -0.9, "optB88-vdW": -0.84, "RPBE": -0.8, "range": "0.10 eV, 12% of their mean size (0.06 eV without RPBE)", "signs": "agree"}, "rates": {"about": "By transition-state theory, at kT/h over the highest in free energy of the top and the two sides, with no tunnelling, diffusion or count of equivalent paths. Where two fragments meet, a constant is per site, and is to be multiplied by both coverages. The adsorbate's atoms vibrate harmonically on a rigid slab, with imaginary modes and those under 50 cm⁻¹ raised to that, which understates the entropy of what is loosely bound.", "°C": [200, 300, 400], "forward": {"rev-vdW-DF2_zero_point_change_to_the_top_eV": -0.07, "rev-vdW-DF2_prefactor_over_the_top_at_300_°C_per_s": "1.6e+13", "log10_rate_constant_per_s": {"rev-vdW-DF2": [9.8, 10.5, 10.9], "r²SCAN+rVV10": [10.1, 10.7, 11.1], "optB88-vdW": [9.5, 10.2, 10.7], "RPBE": [10.3, 10.9, 11.3], "range": [0.8, 0.7, 0.6], "range_without_RPBE": [0.6, 0.5, 0.4]}}, "backward": {"rev-vdW-DF2_zero_point_change_to_the_top_eV": -0.06, "rev-vdW-DF2_prefactor_over_the_top_at_300_°C_per_s": "1.0e+13", "log10_rate_constant_per_s": {"rev-vdW-DF2": [0.3, 2.6, 4.2], "r²SCAN+rVV10": [0.3, 2.6, 4.2], "optB88-vdW": [0.3, 2.6, 4.2], "RPBE": [1.5, 3.6, 5.1], "range": [1.2, 1.0, 0.9], "range_without_RPBE": [0.0, 0.0, 0.0]}}}, "in_rev-vdW-DF2": {"apart": {"SiH2*": "Si to 3 Ti; H to 1 Ti (×2)", "H*": "H to 3 Ti", "SiH*": "Si to 1 Si and 3 Ti; H to 1 Ti"}, "along_the_path": {"before": {"eV_against_the_top_on_the_structures_mesh": -0.04, "parting_Si1–H3_Å": 1.71, "bonded": "Si to 1 Si and 3 Ti; H to 1 Ti"}, "top": {"eV_against_the_top_on_the_structures_mesh": 0.0, "parting_Si1–H3_Å": 2.12, "bonded": "Si to 1 Si and 3 Ti; H to 2 Ti"}, "after": {"eV_against_the_top_on_the_structures_mesh": 0.0, "parting_Si1–H3_Å": 2.26, "bonded": "Si to 1 Si and 3 Ti; H to 1 Si and 2 Ti"}}, "at_the_top": {"bonds_to_the_slab_Å": {"Si1–Ti(s)": [2.41, 2.55, 2.98], "Si1–Si(s)": [2.47], "H3–Ti(s)": [1.91, 2.02]}, "own_bonds_Å": {"Si1–H2": 1.5}, "bader_charge_e": -0.98, "bader_charges_e": {"Si1": 0.12, "H2": -0.61, "H3": -0.49}, "work_function_eV": {"clean": 4.54, "with_it": 4.57}, "d_band_centre_of_the_bonded_atoms_when_clean_eV": 0.95, "moment_of_the_cell_μB": {"clean": 2.07, "with_it": 3.23}, "largest_move_of_a_slab_atom_Å": 0.29, "wavenumbers_cm-1": "309i 179 204 319 361 504 911 1190 2086", "structure_Å": "Si1 0.00 0.00 1.56; H2 -0.22 -0.41 2.99; H3 -1.95 -0.55 0.96; Ti(s) -0.87 -1.64 -0.18; Ti(s) -2.15 1.08 -0.20; Ti(s) 0.94 1.39 -0.17; Si(s) 1.66 -1.11 0.11"}}, "doubts": ["Some of these results are doubtful; see the notes after them."], "notes_on_the_results": {"doubts": ["SiH2* has no spin in r²SCAN+rVV10, which would make the slab a stronger magnet. Its energy includes rev-vdW-DF2's change with spin less the clean slab's, of -0.01 eV.", "SiH2* had the program's warning on its electronic state: unconfirmed state.", "H* has no spin in r²SCAN+rVV10, which would make the slab a stronger magnet. Its energy includes rev-vdW-DF2's change with spin less the clean slab's, of -0.03 eV.", "H* had the program's warning on its electronic state: changed order, unconfirmed state.", "SiH* has no spin in r²SCAN+rVV10, which would make the slab a stronger magnet. Its energy includes rev-vdW-DF2's change with spin less the clean slab's, of -0.01 eV.", "SiH* had the program's warning on its electronic state: unconfirmed state.", "The top has no spin in r²SCAN+rVV10, which would make the slab a stronger magnet. Its energy includes rev-vdW-DF2's change with spin less the clean slab's, of -0.03 eV.", "The top had the program's warning on its electronic state: unconfirmed state."]}, "run_times": ["a search for a fragment's poses with the learned potential PET-MAD (93 atoms): 197 s on 16 vCPUs (AMD EPYC).", "a search for a step's saddles with the learned potential PET-MAD (93 atoms): 1,481 s on 16 vCPUs (Intel Xeon).", "rev-vdW-DF2 search for a saddle and its ends in our DFT code, with the learned potential PET-MAD choosing the steps (93 atoms): 4,404 s on 16 vCPUs (Intel Xeon).", "rev-vdW-DF2 relaxation of a slab in our DFT code (90 atoms): 360 s on 16 vCPUs (AMD EPYC).", "rev-vdW-DF2 single point on a slab in our DFT code, with a search for lower electronic states, 5 runs (90 to 93 atoms): 38 to 9,352 s each on 16 vCPUs (AMD EPYC, Intel Xeon).", "r²SCAN+rVV10 single point on a slab in our DFT code, with a search for lower electronic states, 2 runs (90 to 93 atoms): 334 to 653 s each on 16 vCPUs (Intel Xeon).", "optB88-vdW single point on a slab in our DFT code, with a search for lower electronic states, 2 runs (90 to 93 atoms): 889 to 1,616 s each on 16 vCPUs (AMD EPYC).", "RPBE single point on a slab in our DFT code, with a search for lower electronic states, 2 runs (90 to 93 atoms): 1,175 to 2,704 s each on 16 vCPUs (AMD EPYC, Intel Xeon).", "searches for saddles and their ends with a learned potential, and not DFT (93 atoms): 17 s on one shared H100.", "rev-vdW-DF2 force constants of an adsorbate by finite differences in our DFT code (93 atoms): 1,129 s on 16 vCPUs (AMD EPYC)."]}